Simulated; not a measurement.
{"series": "A molecule breaks one of a surface atom's bonds (the etchant: HF; the surface: amorphous SiO₂ with 1.4 free OH per nm²; the site: 1; the bond: to *O (a back bond); the atom's end groups: F₂; the atom's bonds to the solid: 2; the earlier steps: 1 × HF)", "what_changes": "the proton's relay", "about": "These values are gathered from the members' own records, and the series may have further members that aren't given here. A pair of members is compared in the methods that have both. The methods disagree on it if two put it in opposite orders, each by more than any stated margin, and it's otherwise too close to tell if one is within that margin. Signs are counted likewise. A percentage is null where the mean size is within the margin. Agreement between methods doesn't show that they're right.", "quantities": [{"quantity": "the barrier from the lowest earlier minimum on the surface to the saddle, in eV", "methods_and_checks": ["Plane-wave PAW DFT on slabs in VASP 6.6.1, with no zero-point terms. A learned potential proposed the structures, r²SCAN+rVV10 converged them, and any other method is a single point on those. Where 17 saddles from the same search were set against experiments, mostly for small molecules on silicon and metals, r²SCAN+rVV10's energy from the gas was off by 0.38 eV on average (70% of their mean size), and too low in 16. Against seven measured activation energies of eliminations from silanes, halodisilanes and germanes in the gas, r²SCAN+rVV10 with zero-point terms was off by 0.18 eV on average (8%), and missed our mark on the changes between like reactions (0.28 eV off, or about 100% of their mean size). On those molecules ωB97M-V (7%) and CCSD(T) (5%) met our marks. The highest step of one atom's removal didn't predict the measured activation energies of eight whole etches of Si and SiO₂, and missed our mark. Three of those, all by halogens or their atoms, had a stage for which no path to a stable product was found, and the other five were off by 0.8 eV on average (about 80%). These checks, and any counts of repeated searches, are from calculations in our DFT code, another code. The quickest 26 of 28 steps that were searched afresh in both codes had the same sort of outcome, though in one a search found only a part of the path. Their r²SCAN+rVV10 barriers and other energies differed by a mean 0.018 eV (under 2%), and by at most 0.05 eV but for two reaction energies (0.13 and 0.28 eV), whose searches probably found different products. The other 2 weren't compared. RPBE has no dispersion term, so can put a state that dispersion binds, as it does a large adsorbed molecule, far too high. The methods' agreement is therefore also counted without it. A value “on a cluster” is a hybrid's on the slab, corrected to the named method on a cluster that is cut from it, and so isn't independent of that hybrid's."], "agreement": {"margin": 0.03, "all methods but RPBE and ωB97M-V on a cluster": {"on_each_pair's_order": {"agree": 5, "disagree": 0, "too_close_to_tell": 1}}, "all methods": {"on_each_pair's_order": {"agree": 4, "disagree": 1, "too_close_to_tell": 1}}, "HSE06-D3(BJ) against r²SCAN+rVV10": {"on_each_pair's_order": {"agree": 5, "disagree": 0, "too_close_to_tell": 1}, "mean_difference": 0.105, "mean_absolute_difference_as_percent_of_the_mean_size": 13.4}, "rev-vdW-DF2 against r²SCAN+rVV10": {"on_each_pair's_order": {"agree": 5, "disagree": 0, "too_close_to_tell": 1}, "mean_difference": -0.0075, "mean_absolute_difference_as_percent_of_the_mean_size": 4.4}, "RPBE against r²SCAN+rVV10": {"on_each_pair's_order": {"agree": 4, "disagree": 1, "too_close_to_tell": 1}, "mean_difference": 0.255, "mean_absolute_difference_as_percent_of_the_mean_size": 27.8}, "ωB97M-V on a cluster against r²SCAN+rVV10": {"on_each_pair's_order": {"agree": 5, "disagree": 0, "too_close_to_tell": 1}, "mean_difference": 0.09, "mean_absolute_difference_as_percent_of_the_mean_size": 12.3}}}, {"quantity": "the largest rise on the whole way from the reactants to the products, any desorption included, in eV", "methods_and_checks": ["Plane-wave PAW DFT on slabs in VASP 6.6.1, with no zero-point terms. A learned potential proposed the structures, r²SCAN+rVV10 converged them, and any other method is a single point on those. Where 17 saddles from the same search were set against experiments, mostly for small molecules on silicon and metals, r²SCAN+rVV10's energy from the gas was off by 0.38 eV on average (70% of their mean size), and too low in 16. Against seven measured activation energies of eliminations from silanes, halodisilanes and germanes in the gas, r²SCAN+rVV10 with zero-point terms was off by 0.18 eV on average (8%), and missed our mark on the changes between like reactions (0.28 eV off, or about 100% of their mean size). On those molecules ωB97M-V (7%) and CCSD(T) (5%) met our marks. The highest step of one atom's removal didn't predict the measured activation energies of eight whole etches of Si and SiO₂, and missed our mark. Three of those, all by halogens or their atoms, had a stage for which no path to a stable product was found, and the other five were off by 0.8 eV on average (about 80%). These checks, and any counts of repeated searches, are from calculations in our DFT code, another code. The quickest 26 of 28 steps that were searched afresh in both codes had the same sort of outcome, though in one a search found only a part of the path. Their r²SCAN+rVV10 barriers and other energies differed by a mean 0.018 eV (under 2%), and by at most 0.05 eV but for two reaction energies (0.13 and 0.28 eV), whose searches probably found different products. The other 2 weren't compared. RPBE has no dispersion term, so can put a state that dispersion binds, as it does a large adsorbed molecule, far too high. The methods' agreement is therefore also counted without it. A value “on a cluster” is a hybrid's on the slab, corrected to the named method on a cluster that is cut from it, and so isn't independent of that hybrid's."], "agreement": {"margin": 0.03, "all methods but RPBE and ωB97M-V on a cluster": {"on_each_pair's_order": {"agree": 3, "disagree": 2, "too_close_to_tell": 1}}, "all methods": {"on_each_pair's_order": {"agree": 2, "disagree": 3, "too_close_to_tell": 1}}, "HSE06-D3(BJ) against r²SCAN+rVV10": {"on_each_pair's_order": {"agree": 3, "disagree": 2, "too_close_to_tell": 1}, "mean_difference": 0.0875, "mean_absolute_difference_as_percent_of_the_mean_size": 14.1}, "rev-vdW-DF2 against r²SCAN+rVV10": {"on_each_pair's_order": {"agree": 3, "disagree": 1, "too_close_to_tell": 2}, "mean_difference": -0.0225, "mean_absolute_difference_as_percent_of_the_mean_size": 5.5}, "RPBE against r²SCAN+rVV10": {"on_each_pair's_order": {"agree": 2, "disagree": 3, "too_close_to_tell": 1}, "mean_difference": 0.19, "mean_absolute_difference_as_percent_of_the_mean_size": 33.9}, "ωB97M-V on a cluster against r²SCAN+rVV10": {"on_each_pair's_order": {"agree": 3, "disagree": 2, "too_close_to_tell": 1}, "mean_difference": 0.07, "mean_absolute_difference_as_percent_of_the_mean_size": 13.4}}}, {"quantity": "the saddle's energy from the gas, in eV", "methods_and_checks": ["Plane-wave PAW DFT on slabs in VASP 6.6.1, with no zero-point terms. A learned potential proposed the structures, r²SCAN+rVV10 converged them, and any other method is a single point on those. Where 17 saddles from the same search were set against experiments, mostly for small molecules on silicon and metals, r²SCAN+rVV10's energy from the gas was off by 0.38 eV on average (70% of their mean size), and too low in 16. Against seven measured activation energies of eliminations from silanes, halodisilanes and germanes in the gas, r²SCAN+rVV10 with zero-point terms was off by 0.18 eV on average (8%), and missed our mark on the changes between like reactions (0.28 eV off, or about 100% of their mean size). On those molecules ωB97M-V (7%) and CCSD(T) (5%) met our marks. The highest step of one atom's removal didn't predict the measured activation energies of eight whole etches of Si and SiO₂, and missed our mark. Three of those, all by halogens or their atoms, had a stage for which no path to a stable product was found, and the other five were off by 0.8 eV on average (about 80%). These checks, and any counts of repeated searches, are from calculations in our DFT code, another code. The quickest 26 of 28 steps that were searched afresh in both codes had the same sort of outcome, though in one a search found only a part of the path. Their r²SCAN+rVV10 barriers and other energies differed by a mean 0.018 eV (under 2%), and by at most 0.05 eV but for two reaction energies (0.13 and 0.28 eV), whose searches probably found different products. The other 2 weren't compared. RPBE has no dispersion term, so can put a state that dispersion binds, as it does a large adsorbed molecule, far too high. The methods' agreement is therefore also counted without it. A value “on a cluster” is a hybrid's on the slab, corrected to the named method on a cluster that is cut from it, and so isn't independent of that hybrid's."], "agreement": {"margin": 0.03, "all methods but RPBE and ωB97M-V on a cluster": {"on_each_pair's_order": {"agree": 6, "disagree": 0}}, "all methods": {"on_each_pair's_order": {"agree": 5, "disagree": 0, "too_close_to_tell": 1}}, "HSE06-D3(BJ) against r²SCAN+rVV10": {"on_each_pair's_order": {"agree": 6, "disagree": 0}, "mean_difference": 0.253, "mean_absolute_difference_as_percent_of_the_mean_size": 53.2}, "rev-vdW-DF2 against r²SCAN+rVV10": {"on_each_pair's_order": {"agree": 6, "disagree": 0}, "mean_difference": 0.102, "mean_absolute_difference_as_percent_of_the_mean_size": 21.6}, "RPBE against r²SCAN+rVV10": {"on_each_pair's_order": {"agree": 5, "disagree": 0, "too_close_to_tell": 1}, "mean_difference": 0.985, "mean_absolute_difference_as_percent_of_the_mean_size": 207.4}, "ωB97M-V on a cluster against r²SCAN+rVV10": {"on_each_pair's_order": {"agree": 6, "disagree": 0}, "mean_difference": 0.225, "mean_absolute_difference_as_percent_of_the_mean_size": 47.4}}}, {"quantity": "the adsorption energy, in eV", "methods_and_checks": ["Plane-wave PAW DFT on slabs in VASP 6.6.1, with no zero-point terms. A learned potential proposed the structures, r²SCAN+rVV10 converged them, and any other method is a single point on those. Where 17 saddles from the same search were set against experiments, mostly for small molecules on silicon and metals, r²SCAN+rVV10's energy from the gas was off by 0.38 eV on average (70% of their mean size), and too low in 16. Against seven measured activation energies of eliminations from silanes, halodisilanes and germanes in the gas, r²SCAN+rVV10 with zero-point terms was off by 0.18 eV on average (8%), and missed our mark on the changes between like reactions (0.28 eV off, or about 100% of their mean size). On those molecules ωB97M-V (7%) and CCSD(T) (5%) met our marks. The highest step of one atom's removal didn't predict the measured activation energies of eight whole etches of Si and SiO₂, and missed our mark. Three of those, all by halogens or their atoms, had a stage for which no path to a stable product was found, and the other five were off by 0.8 eV on average (about 80%). These checks, and any counts of repeated searches, are from calculations in our DFT code, another code. The quickest 26 of 28 steps that were searched afresh in both codes had the same sort of outcome, though in one a search found only a part of the path. Their r²SCAN+rVV10 barriers and other energies differed by a mean 0.018 eV (under 2%), and by at most 0.05 eV but for two reaction energies (0.13 and 0.28 eV), whose searches probably found different products. The other 2 weren't compared. RPBE has no dispersion term, so can put a state that dispersion binds, as it does a large adsorbed molecule, far too high. The methods' agreement is therefore also counted without it. A value “on a cluster” is a hybrid's on the slab, corrected to the named method on a cluster that is cut from it, and so isn't independent of that hybrid's."], "agreement": {"margin": 0.03, "all methods but RPBE and ωB97M-V on a cluster": {"on_each_pair's_order": {"agree": 8, "disagree": 0, "too_close_to_tell": 2}}, "all methods": {"on_each_pair's_order": {"agree": 8, "disagree": 0, "too_close_to_tell": 2}}, "HSE06-D3(BJ) against r²SCAN+rVV10": {"on_each_pair's_order": {"agree": 8, "disagree": 0, "too_close_to_tell": 2}, "mean_difference": 0.114, "mean_absolute_difference_as_percent_of_the_mean_size": 11.8}, "rev-vdW-DF2 against r²SCAN+rVV10": {"on_each_pair's_order": {"agree": 8, "disagree": 0, "too_close_to_tell": 2}, "mean_difference": 0.084, "mean_absolute_difference_as_percent_of_the_mean_size": 8.7}, "RPBE against r²SCAN+rVV10": {"on_each_pair's_order": {"agree": 8, "disagree": 0, "too_close_to_tell": 2}, "mean_difference": 0.632, "mean_absolute_difference_as_percent_of_the_mean_size": 65.2}, "ωB97M-V on a cluster against r²SCAN+rVV10": {"on_each_pair's_order": {"agree": 8, "disagree": 0, "too_close_to_tell": 2}, "mean_difference": 0.122, "mean_absolute_difference_as_percent_of_the_mean_size": 12.6}}}, {"quantity": "the reaction energy, in eV"}]}